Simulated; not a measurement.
{"formula": "Mg7Ga4", "space_group": "P-6m2", "property": "electric field gradients and quadrupole couplings", "method": {"name": "r²SCAN", "program": "dft", "known_error": "In our tests on 74 crystals, 83 quadrupole couplings of various elements lay typically 10% from the measured ones, and within 25% four times in five, though small ones can be far off."}, "notes": ["The gradients are for atoms at rest. Vzz is the tensor's principal value of largest size. A coupling is the size of eQVzz/h, for the isotope's tabulated quadrupole moment Q (Stone, IAEA, INDC(NDS)-0833, 2021). A site's number counts its element's sites in the structure's order."], "caution": "Some of these results are doubtful; see the notes after them.", "structure": {"cell": {"a": 8.889, "c": 3.213}, "sites": [["Mg", "1a", 0, 0, 0], ["Mg", "3j", 0.5328, 0.4672, 0], ["Mg", "3k", 0.1881, 0.8119, 0.5], ["Ga", "1c", "1/3", "2/3", 0], ["Ga", "3k", 0.8349, 0.1651, 0.5]], "relaxed_in": "r²SCAN", "starting_structure": "a calculated one from the Alexandria database"}, "values": {"sites": {"Mg1": {"Vzz_1e21_V_per_m2": -0.1, "asymmetry": 0.0, "isotope": "25Mg", "quadrupole_coupling_size_MHz": 0.504, "highest_NQR_line_MHz": 0.151}, "Mg2": {"Vzz_1e21_V_per_m2": 0.97, "asymmetry": 0.44, "isotope": "25Mg", "quadrupole_coupling_size_MHz": 4.68, "highest_NQR_line_MHz": 1.36}, "Mg3": {"Vzz_1e21_V_per_m2": 0.63, "asymmetry": 0.37, "isotope": "25Mg", "quadrupole_coupling_size_MHz": 3.03, "highest_NQR_line_MHz": 0.886}, "Ga1": {"Vzz_1e21_V_per_m2": 7.2, "asymmetry": 0.0, "Vzz_axis": "along c", "isotope": "69Ga", "quadrupole_coupling_size_MHz": 29.8, "highest_NQR_line_MHz": 14.9}, "Ga2": {"Vzz_1e21_V_per_m2": 7.65, "asymmetry": 0.86, "Vzz_axis": "along c", "isotope": "69Ga", "quadrupole_coupling_size_MHz": 31.6, "highest_NQR_line_MHz": 17.6}}}, "ground_state": {"method": "r²SCAN", "program": "dft", "energy_above_hull_meV_per_atom": 12, "magnetic_order": "none"}, "notes_on_the_results": {"notes": ["At Ga1, a coarser mesh of k-points changes the gradient by 6%.", "By Löwdin's projections, Ga1's p orbital along the axis of Vzz holds 0.91 electrons, and the two across it 1.39 each on average; Ga2's p orbital along the axis of Vzz holds 0.87 electrons, and the two across it 1.26 each on average. These counts move charge from anions to cations, so they compare only between sites with like neighbours, and to about 0.03 electron. In our tests such counts followed large changes of a gradient, but not always those of about 10%.", "At Mg1, Mg2 and Mg3, a coarser mesh of k-points may change the gradient by up to a quarter, or by 0.04 × 10²¹ V/m² where it is small.", "Where the asymmetry is near 1, Vzz's sign and axis say little."]}, "run_times": {"this_property": ["r²SCAN single point with electric field gradients, 2 runs (11 atoms): 28 s (540 k-points) and 39 s (980 k-points) on 4 vCPUs (AMD EPYC).", "r²SCAN single point (11 atoms, 540 k-points): 45 s on 4 vCPUs (AMD EPYC).", "Together these used 7.5 vCPU-minutes."]}}